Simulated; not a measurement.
{"formula": "SrBi2O6", "space_group": "P-31m", "property": "relaxed structure and ground state", "method": {"name": "RPBE", "program": "dft", "in_general": "The crystal is relaxed with density functional theory in a plane-wave PAW code, using RPBE, a GGA functional, with spin. DFT starts from a learned potential's guess (PET-MAD or PET-OMat) where that lies near the starting structure, and from the starting structure too where the guess goes far. A few collinear magnetic orders are tried wherever a moment survives, and the relaxation keeps the starting symmetry unless such an order lowers it. All this is at 0 K, for perfectly ordered crystals, without zero-point energy, spin–orbit coupling, a Hubbard U or long-range dispersion forces."}, "structure": {"cell": {"a": 5.684, "c": 5.559}, "sites": [["Sr", "1a", 0, 0, 0], ["Bi", "2d", "1/3", "2/3", 0.5], ["O", "6k", 0.3715, 0, 0.2848]], "relaxed_in": "RPBE", "starting_structure": "a measured one from the Crystallography Open Database", "before_relaxation": {"space_group": "P-31m", "cell": {"a": 5.541, "c": 5.34}, "sites": [["Sr", "1a", 0, 0, 0], ["Bi", "2d", "1/3", "2/3", 0.5], ["O", "6k", 0.3722, 0, 0.2764]]}}, "values": {"volume_Å3_per_atom": 17.28, "density_g_per_cm3": 6.42, "formation_energy_eV_per_atom": -1.226, "band_gap_eV": 1.15, "least_direct_gap_eV": 1.42, "magnetic_order": "none"}, "measured": ["Measured at an unlisted temperature: a = 5.541 Å and c = 5.340 Å (Kumada et al., Journal of Asian Ceramic Societies 2, 150, 2014; COD 1544910). The relaxed volume is 9.5% larger. In the measured cell, the relaxed fractional coordinates put every atom within 0.05 Å of its measured place."], "notes_on_the_results": {"notes": ["Relaxed SrBi₂O₆: space group P-31m, 9 atoms in the primitive cell, 17.28 Å³ per atom, 6.42 g/cm³", "Neighbours: Sr has 6 O at 2.64 Å [SrO₆ octahedron]. Bi has 6 O at 2.16 Å [BiO₆ octahedron, angles 81 to 95°]. O has 2 Bi at 2.16 Å (99° apart) and 1 Sr at 2.64 Å. The shortest Bi–Bi distance is 3.28 Å.", "Formation energy: −1.226 eV per atom, from fcc Sr (space group Fm-3m, ferromagnetic in RPBE, unlike the real metal), rhombohedral Bi (space group R-3m) and O₂ molecules.", "Magnetism: no moments survive from a start with parallel spins.", "Band gap (RPBE): 1.15 eV, indirect, from a point near k = (0.34, 0.33, 0.25) to Γ. The least direct gap is 1.42 eV, at Γ. Here k is in the reciprocal axes of the conventional cell."]}, "run_times": {"this_calculation": ["RPBE single point, 2 runs (9 atoms): 5 s (80 k-points, spin-polarised) and 6 s (7×7×7 k-mesh) on 4 vCPUs (AMD EPYC).", "RPBE relaxation (9 atoms, 80 k-points, 6 steps): 6 s on 4 vCPUs (AMD EPYC).", "RPBE single point with band energies, 2 runs (9 atoms, 4×4×4 k-mesh): 4 s (bands at 15 k-points) and 7 s (bands at 66 k-points) on 4 vCPUs (AMD EPYC).", "Together these used 1.9 vCPU-minutes."]}}